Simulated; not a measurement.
{"formula": "YPd3Zn9", "space_group": "C2/m", "property": "electric field gradients and quadrupole couplings", "method": {"name": "r²SCAN", "program": "our DFT code", "known_error": "In our tests on 74 crystals, 83 quadrupole couplings of various elements lay typically 10% from the measured ones, and within 25% four times in five, though small ones can be far off."}, "notes": ["The gradients are for atoms at rest. Vzz is the tensor's principal value of largest size. A coupling is the size of eQVzz/h, for the isotope's tabulated quadrupole moment Q (Stone, IAEA, INDC(NDS)-0833, 2021). A site's number counts its element's sites in the structure's order."], "caution": "Some of these results are doubtful; see the notes after them.", "structure": {"cell": {"a": 5.281, "b": 12.386, "c": 6.669, "beta": 111.99}, "sites": [["Y", "2a", 0, 0, 0], ["Pd", "2c", 0, 0, 0.5], ["Pd", "4e", 0.25, 0.25, 0], ["Zn", "2d", 0, 0.5, 0.5], ["Zn", "8j", 0.1032, 0.3915, 0.2164], ["Zn", "8j", 0.1598, 0.1769, 0.3465]], "relaxed_in": "r²SCAN", "starting_structure": "a calculated one from the Alexandria database"}, "values": {"sites": {"Y": {"Vzz_1e21_V_per_m2": 3.87, "asymmetry": 0.62}, "Pd1": {"Vzz_1e21_V_per_m2": -1.09, "asymmetry": 0.9, "isotope": "105Pd", "quadrupole_coupling_size_MHz": 17.3, "highest_NQR_line_MHz": 4.66}, "Pd2": {"Vzz_1e21_V_per_m2": -6.65, "asymmetry": 0.53, "isotope": "105Pd", "quadrupole_coupling_size_MHz": 106, "highest_NQR_line_MHz": 30.3}, "Zn1": {"Vzz_1e21_V_per_m2": 4.32, "asymmetry": 0.69, "Vzz_axis": "along b", "isotope": "67Zn", "quadrupole_coupling_size_MHz": 12.8, "highest_NQR_line_MHz": 3.55}, "Zn2": {"Vzz_1e21_V_per_m2": -4.8, "asymmetry": 0.79, "Vzz_axis": "at 42° to its shortest bond (to Zn)", "isotope": "67Zn", "quadrupole_coupling_size_MHz": 14.1, "highest_NQR_line_MHz": 3.88}, "Zn3": {"Vzz_1e21_V_per_m2": -3.58, "asymmetry": 0.71, "Vzz_axis": "at 86° to its shortest bond (to Zn)", "isotope": "67Zn", "quadrupole_coupling_size_MHz": 10.6, "highest_NQR_line_MHz": 2.93}}}, "ground_state": {"method": "r²SCAN", "program": "our DFT code", "energy_above_hull_meV_per_atom": 49, "magnetic_order": "none"}, "notes_on_the_results": {"notes": ["The gradient at Pd1 and Pd2 is what is left of large parts that cancel. In our repeats of gradients over 0.3 × 10²¹ V/m² that passed our other checks, our DFT code's and VASP's sizes differed by over a quarter at 3 of 36 sites of Pd and 12 of 55 of Pt.", "At Y, Pd1 and Pd2, a coarser mesh of k-points may change the gradient by up to a quarter, or by 0.04 × 10²¹ V/m² where it is small.", "Where the asymmetry is near 1, Vzz's sign and axis say little."]}, "run_times": {"this_property": ["Our DFT code, r²SCAN single point with electric field gradients, 2 runs (13 atoms): 19 s (450 k-points) and 33 s (960 k-points) on 16 vCPUs (AMD EPYC)."]}}